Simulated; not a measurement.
{"series": "The ions of PH₃₋ₙ(NEt2)ₙ, in the gas", "what_changes": "the number of H ligands that NEt2 replaces, n", "about": "These values are gathered from the members' own records, and the series may have further members that aren't given here. A pair of members is compared in the methods that have both. The methods disagree on it if two put it in opposite orders, each by more than any stated margin, and it's otherwise too close to tell if one is within that margin. Signs are counted likewise. A percentage is null where the mean size is within the margin. Agreement between methods doesn't show that they're right.", "quantities": [{"quantity": "the vertical ionisation energy, in eV", "methods_and_checks": ["Single points in PySCF, in a triple-zeta basis with diffuse functions (quadruple zeta for CCSD(T)), on ωB97X-D3(BJ) structures, with a shared spin–orbit shift and, unless the value is vertical, zero-point energy. A member may never have been made. The check that follows covers only the members that are marked as within it. On 58 measured vertical ionisation energies of main-group molecules (all closed-shell, and mostly halides, hydrides and organics), ωB97M-V is off by a mean of 0.14 eV (1.3%), which passes the limit of 3% that was set beforehand, as do its trends."], "members": [{"member": "PH3", "note": "It's within the check.", "ωB97M-V": 10.55, "PBE0-D3(BJ)": 10.45, "r²SCAN-D4": 10.41, "B2GP-PLYP-D3(BJ)": 10.44, "CCSD(T)": 10.56}, {"member": "PH2(NEt2)", "ωB97M-V": 8.46, "PBE0-D3(BJ)": 8.3, "r²SCAN-D4": 8.21, "B2GP-PLYP-D3(BJ)": 8.45, "CCSD(T)": 8.53}, {"member": "PH(NEt2)2", "ωB97M-V": 7.86, "PBE0-D3(BJ)": 7.51, "r²SCAN-D4": 7.3, "B2GP-PLYP-D3(BJ)": 7.81}], "agreement": {"margin": 0.05, "all methods": {"on_each_member's_sign": {"agree": 3, "disagree": 0}, "on_each_pair's_order": {"agree": 3, "disagree": 0}}, "PBE0-D3(BJ) against ωB97M-V": {"on_each_member's_sign": {"agree": 3, "disagree": 0}, "on_each_pair's_order": {"agree": 3, "disagree": 0}, "mean_difference": -0.203, "mean_absolute_difference_as_percent_of_the_mean_size": 2.3, "mean_absolute_difference_in_changes_between_members_as_percent_of_their_mean_size": 9.3}, "r²SCAN-D4 against ωB97M-V": {"on_each_member's_sign": {"agree": 3, "disagree": 0}, "on_each_pair's_order": {"agree": 3, "disagree": 0}, "mean_difference": -0.317, "mean_absolute_difference_as_percent_of_the_mean_size": 3.5, "mean_absolute_difference_in_changes_between_members_as_percent_of_their_mean_size": 15.6}, "B2GP-PLYP-D3(BJ) against ωB97M-V": {"on_each_member's_sign": {"agree": 3, "disagree": 0}, "on_each_pair's_order": {"agree": 3, "disagree": 0}, "mean_difference": -0.0567, "mean_absolute_difference_as_percent_of_the_mean_size": 0.6, "mean_absolute_difference_in_changes_between_members_as_percent_of_their_mean_size": 3.7}, "CCSD(T) against ωB97M-V": {"on_each_member's_sign": {"agree": 2, "disagree": 0}, "on_each_pair's_order": {"agree": 1, "disagree": 0}, "mean_difference": 0.04, "mean_absolute_difference_as_percent_of_the_mean_size": 0.4, "mean_absolute_difference_in_changes_between_members_as_percent_of_their_mean_size": 2.9}}}, {"quantity": "the adiabatic ionisation energy, in eV", "methods_and_checks": ["Single points in PySCF, in a triple-zeta basis with diffuse functions (quadruple zeta for CCSD(T)), on ωB97X-D3(BJ) structures, with a shared spin–orbit shift and, unless the value is vertical, zero-point energy. A member may never have been made. Each ion has the lowest form that any start reached. Other isomers weren't searched for, and may lie lower. The check that follows covers only the members that are marked as within it. On 34 measured adiabatic ionisation energies of main-group molecules (mostly small hydrides, halides and alkyls, and none of Ga, In, Sn or Zn), ωB97M-V is off by a mean of 0.16 eV (1.6%), which passes the limit of 3% that was set beforehand, as do its trends."], "members": [{"member": "PH3", "ωB97M-V": 9.85, "PBE0-D3(BJ)": 9.72, "r²SCAN-D4": 9.68, "B2GP-PLYP-D3(BJ)": 9.68, "CCSD(T)": 9.81}, {"member": "PH2(NEt2)", "ωB97M-V": 7.63, "PBE0-D3(BJ)": 7.45, "r²SCAN-D4": 7.34, "B2GP-PLYP-D3(BJ)": 7.54, "CCSD(T)": 7.67}, {"member": "PH(NEt2)2", "ωB97M-V": 7.09, "PBE0-D3(BJ)": 6.87, "r²SCAN-D4": 6.75, "B2GP-PLYP-D3(BJ)": 6.94}], "agreement": {"margin": 0.05, "all methods": {"on_each_member's_sign": {"agree": 3, "disagree": 0}, "on_each_pair's_order": {"agree": 3, "disagree": 0}}, "PBE0-D3(BJ) against ωB97M-V": {"on_each_member's_sign": {"agree": 3, "disagree": 0}, "on_each_pair's_order": {"agree": 3, "disagree": 0}, "mean_difference": -0.177, "mean_absolute_difference_as_percent_of_the_mean_size": 2.2, "mean_absolute_difference_in_changes_between_members_as_percent_of_their_mean_size": 3.3}, "r²SCAN-D4 against ωB97M-V": {"on_each_member's_sign": {"agree": 3, "disagree": 0}, "on_each_pair's_order": {"agree": 3, "disagree": 0}, "mean_difference": -0.267, "mean_absolute_difference_as_percent_of_the_mean_size": 3.3, "mean_absolute_difference_in_changes_between_members_as_percent_of_their_mean_size": 6.2}, "B2GP-PLYP-D3(BJ) against ωB97M-V": {"on_each_member's_sign": {"agree": 3, "disagree": 0}, "on_each_pair's_order": {"agree": 3, "disagree": 0}, "mean_difference": -0.137, "mean_absolute_difference_as_percent_of_the_mean_size": 1.7, "mean_absolute_difference_in_changes_between_members_as_percent_of_their_mean_size": 2.9}, "CCSD(T) against ωB97M-V": {"on_each_member's_sign": {"agree": 2, "disagree": 0}, "on_each_pair's_order": {"agree": 1, "disagree": 0}, "mean_difference": 0.0, "mean_absolute_difference_as_percent_of_the_mean_size": 0.5, "mean_absolute_difference_in_changes_between_members_as_percent_of_their_mean_size": 3.6}}}, {"quantity": "the peak of the total cross section for ionisation by electrons, in Å²", "methods_and_checks": ["The binary-encounter-Bethe (BEB) model, on PySCF's Hartree–Fock orbitals with its threshold moved to DFT's ionisation energy, or on G₀W₀'s levels from ωB97X-D3(BJ). Both have core potentials beyond Ne. On 13 measured peak cross sections of main-group molecules (etchants, CO2 and halides of Si, Ga, Ge and Sn), BEB on Hartree–Fock's levels is off by a mean of 1.54 Å² (20.6%), and it misses the limits that were set beforehand (20% in values, 50% in their differences, and 85% of those with the right sign). On those 13, BEB on G₀W₀'s levels is off by 22.7%, and misses the limits too. On 7 more (alcohols, oxides of nitrogen and C2H2), which are too few to judge, the two are off by 12.5% and 20.6%, or 16.1% and 19.5% with a rough value for SiMe4."], "members": [{"member": "PH3", "BEB on Hartree–Fock's levels": 4.86, "BEB on G₀W₀'s levels": 5.08}, {"member": "PH2(NEt2)", "BEB on Hartree–Fock's levels": 17.6, "BEB on G₀W₀'s levels": 18.8}, {"member": "PH(NEt2)2", "BEB on Hartree–Fock's levels": 29.2, "BEB on G₀W₀'s levels": 33.0}], "agreement": {"BEB on G₀W₀'s levels against BEB on Hartree–Fock's levels": {"on_each_member's_sign": {"agree": 3, "disagree": 0}, "on_each_pair's_order": {"agree": 3, "disagree": 0}, "mean_difference": 1.74, "mean_absolute_difference_as_percent_of_the_mean_size": 10.1, "mean_absolute_difference_in_changes_between_members_as_percent_of_their_mean_size": 14.7}}}, {"quantity": "the mean static electronic polarisability, in Å³", "methods_and_checks": ["ωB97M-V without its VV10 term, in PySCF, with all electrons in x2c-TZVPPall and diffuse functions. The polarisability is the electronic part alone, from the dipole in small static fields. The check that follows covers only the members that are marked as within it. On 16 measured polarisabilities (of hydrides, halides, three metallocenes and OsO4), ωB97M-V is off by a mean of 0.31 Å³ (3.6%), which passes the limit of 6% that was set beforehand, as do its trends."], "members": [{"member": "PH3", "note": "It's within the check.", "ωB97M-V": 4.53}, {"member": "PH2(NEt2)", "ωB97M-V": 12.9}, {"member": "PH(NEt2)2", "ωB97M-V": 21.3}]}]}